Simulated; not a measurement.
{"formula": "CaAgSb", "space_group": "P-62m", "property": "band gap", "method": {"name": "HSE06, without phonons or spin–orbit coupling, but for the values that name the coupling", "program": "dft", "known_error": "In our tests on 80 compounds of Cu or Ag, HSE06 missed the measured gap by 0.35 eV on average, and was usually too narrow."}, "notes": ["The change that spin–orbit coupling makes to the gap is from HSE06 made self-consistent with it.", "The remaining notes are on the crystal's structure and ground state.", "The ground state's two gaps alone don't show whether spin–orbit coupling has inverted the bands."], "caution": "Some of these results are doubtful; see the notes after them.", "structure": {"cell": {"a": 7.529, "c": 4.547}, "sites": [["Ca", "3f", 0.42, 0, 0], ["Ag", "3g", 0.7532, 0, 0.5], ["Sb", "1a", 0, 0, 0], ["Sb", "2d", "1/3", "2/3", 0.5]], "relaxed_in": "r²SCAN", "starting_structure": "a calculated one from the Open Quantum Materials Database"}, "values": {"band_gap_eV": 0.09, "gap_type": "direct", "valence_top_at": "Γ", "conduction_bottom_at": "Γ", "least_direct_gap_eV": 0.09, "band_gap_with_spin_orbit_eV": 0.0}, "ground_state": {"method": "r²SCAN", "program": "dft", "energy_above_hull_meV_per_atom": 0, "band_gap_eV": 0.0, "band_gap_with_spin_orbit_eV": 0.09, "magnetic_order": "none"}, "notes_on_the_results": {"notes": ["With the coupling, any gap is under 0.05 eV.", "The remaining notes are on the crystal's structure and ground state.", "The ground state's bands, in r²SCAN, touch or overlap only slightly, and that functional can close a real gap."]}, "run_times": {"this_property": ["HSE06 single point with band energies, 7 runs (9 atoms): from 18 s to 66 s (both of those: 45 k-points, bands at 3 k-points) on 16 vCPUs, summing to 4.0 min.", "HSE06+SOC single point with band energies (9 atoms, 45 k-points, bands at 1 k-point): 2.5 min on 32 vCPUs (Intel Xeon).", "Together these used 2.4 vCPU-hours."]}}